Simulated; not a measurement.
{"formula": "Cs5Tc2N6", "space_group": "C2/c", "property": "refractive index and optical absorption", "method": {"name": "r²SCAN+rVV10 by independent particles, moved to HSE06's gap, without excitons, local fields, phonons or spin–orbit coupling", "program": "dft", "known_error": "We have no test on magnets, and in our tests on 54 other crystals with direct gaps over 1.2 eV, it missed the refractive index measured below the gap by 3% on average."}, "notes": ["The onsets share the error of HSE06's gap. We have no test on such magnets, and in our tests on 44 magnetic insulators of 3d metals HSE06 missed the measured gap by 0.7 eV on average.", "The remaining notes are on the crystal's structure and ground state.", "r²SCAN+rVV10 can choose the wrong magnetic order, or give one to a crystal that really has none."], "caution": "Some of these results are doubtful; see the notes after them.", "structure": {"cell": {"a": 11.698, "b": 7.146, "c": 16.081, "beta": 101.17}, "sites": [["Cs", "4e", 0, 0.0574, 0.25], ["Cs", "8f", 0.0652, 0.2418, 0.9922], ["Cs", "8f", 0.1561, 0.4787, 0.7075], ["Tc", "8f", 0.225, 0.3419, 0.4253], ["N", "8f", 0.0843, 0.3921, 0.3704], ["N", "8f", 0.1702, 0.0792, 0.6313], ["N", "8f", 0.246, 0.0801, 0.4572]], "relaxed_in": "r²SCAN+rVV10", "starting_structure": "a guess, made by putting other elements into another crystal's structure, and relaxing or resizing it with learned potentials"}, "values": {"refractive_index_at_long_wavelengths": 2.17, "electronic_permittivity": 4.72, "refractive_index_at_589_nm": 2.35, "refractive_index_at_589_nm_by_polarisation": {"along b": 2.13, "along a": 2.35, "perpendicular to the ab plane": 2.55}, "birefringence_at_long_wavelengths": 0.224, "birefringence_at_589_nm": 0.413, "abbe_number": null, "onset_of_direct_absorption_at_1_per_μm_eV": 1.46, "onset_above_band_gap_eV": 0.03, "onset_of_direct_absorption_at_10_per_μm_eV": 3.1, "direct_absorption_at_589_nm_per_μm": 0.76, "efficiency_of_an_ideal_solar_cell_0.5_μm_thick_by_direct_absorption_percent": 14.2}, "ground_state": {"method": "r²SCAN+rVV10", "program": "dft", "energy_above_hull_meV_per_atom": 12, "magnetic_order": "antiferromagnetic"}, "notes_on_the_results": {"notes": ["Every transition is moved up by 0.76 eV, which makes the least direct gap 1.46 eV, as in HSE06. The band gap in HSE06 is 1.43 eV, and without phonons nothing is absorbed between the two.", "The transition across r²SCAN+rVV10's least direct gap is forbidden or nearly so: its Kane energy 2|p|²/m is under 0.01 eV. The first transition at that point whose mean Kane energy is 1 eV or more lies 2.05 eV higher.", "The polarisations' onsets lie close together: their spread, from where one reaches 1 per μm to where all do, is 0.05 eV.", "Up to 8 eV, the mean ε₂, smoothed by 0.1 eV, has peaks of 5.9 at 3.6 eV, 4.8 at 4.7 eV and 4.6 at 7.0 eV.", "Light of 589 nm lies above the direct gap, so the index there is the real part of a complex one, which we haven't tested and which can change fast with the wavelength. The mean index rises by 0.2386 from 656 to 486 nm, for an Abbe number of 5.7, which doesn't count, since the crystal absorbs at or near those wavelengths.", "Sunlight (AM1.5G) offers 31.6 mA/cm² above the band gap of 1.43 eV, of which a film 500 nm thick on a mirror, with no reflection at its front, absorbs 13.8. With only the radiative loss of a perfect absorber with that gap, a film's efficiency would be 14.2%. That is as uncertain as the absorption near the edge.", "The shift exceeds the gap that it corrects, so the strength of the absorption near the edge is uncertain. Where that absorption is strong, the index is uncertain too, even at long wavelengths. In a magnet one shift for all transitions is crude, and those within an ion's own shell, which colour many such crystals, are missing.", "The remaining notes are on the crystal's structure and ground state.", "Where a spin is spread over several atoms, as here, the gap in r²SCAN+rVV10 was typically about half of HSE06's in our tests."]}, "run_times": {"this_property": ["HSE06 single point with band energies (52 atoms, 4 k-points, bands at 6 k-points, spin-polarised): 2.6 min on 32 vCPUs (Intel Xeon).", "r²SCAN+rVV10 single point with independent-particle optics (52 atoms, 36 k-points, 488 bands, k·p interpolation between the k-points, spin-polarised): 7.5 min on 16 vCPUs (Intel Xeon).", "r²SCAN+rVV10 single point with independent-particle optics (52 atoms, 36 k-points, 1 k-point for the optics, 117 empty bands, spin-polarised): 4.2 min on 16 vCPUs (Intel Xeon).", "Together these used 4.5 vCPU-hours."]}}